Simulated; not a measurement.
{"formula": "Tl2MgSnSe4", "space_group": "I-42m", "property": "effective masses", "method": {"name": "r²SCAN+rVV10 without spin–orbit coupling or phonons, as the bare bands' conductivity masses, averaged over each edge's carriers at 300 K", "program": "The DFT code and BoltzTraP2 26.3.1", "known_error": "Without spin–orbit coupling, masses in compounds of Tl, Pb, Bi, Po or At can be far off, and in our tests on two lead chalcogenides were about four times the measured ones or more."}, "notes": ["A carrier's mass is the harmonic mean over directions.", "The distance to the next band is the least at one k-point, among the states within 0.1 eV of the edge.", "Spin–orbit coupling on its heavy atoms can change the masses markedly.", "Coordinates of k are in the reciprocal axes of the conventional cell.", "The remaining notes are on the crystal's structure and ground state.", "Without spin–orbit coupling, a narrow gap in r²SCAN+rVV10 of a compound of Sb, Te, Hg or Tl can be too wide as well as too narrow.", "With spin–orbit coupling a gap in r²SCAN+rVV10 is usually too narrow, so it needn't be nearer the real one than the gap without."], "values": {"electron_mass_mₑ": 0.4, "electron_masses_by_direction_mₑ": {"in the ab plane": 0.4, "along c": 0.42}, "electron_density_of_states_mass_mₑ": 0.39, "effective_density_of_conduction_states_at_300_K_per_cm3": 6.2e+18, "conduction_bottom_at": "zone-boundary point k = (1, 0, 0)", "distance_to_the_next_conduction_band_eV": 1.21, "hole_mass_mₑ": 0.5, "hole_masses_by_direction_mₑ": {"in the ab plane": 0.36, "along c": 2.6}, "hole_density_of_states_mass_mₑ": 0.7, "effective_density_of_valence_states_at_300_K_per_cm3": 1.5e+19, "valence_top_at": "zone-boundary point k = (1, 0, 0)", "distance_to_the_next_valence_band_eV": 0.8}, "structure": {"cell": {"a": 8.075, "c": 6.752}, "sites": [["Tl", "4c", 0, 0.5, 0], ["Mg", "2a", 0, 0, 0], ["Sn", "2b", 0, 0, 0.5], ["Se", "8i", 0.171, 0.171, 0.2573]], "relaxed_in": "r²SCAN+rVV10", "starting_structure": "a calculated one, made by putting other elements into a structure from the Materials Project or the Crystallography Open Database and relaxing it with the learned potential PET-OMat"}, "ground_state": {"method": "r²SCAN+rVV10", "program": "dft", "energy_above_hull_meV_per_atom": 0, "magnetic_order": "none"}, "run_times": {"this_property": ["r²SCAN+rVV10 single point with band energies, 3 runs (8 atoms, 5×5×5 k-mesh): from 24 s (bands at 36 k-points) to 48 s (bands at 72 k-points) on 4 vCPUs (Intel Xeon), summing to 1.7 min.", "r²SCAN+rVV10 single point with band energies, 3 runs (8 atoms, 5×5×5 k-mesh): from 12 s (bands at 96 k-points) to 21 s (bands at 320 k-points) on 16 vCPUs (Intel Xeon), summing to 53 s.", "BoltzTraP2, band interpolation and Boltzmann transport (8 atoms, 2 bands, 235 irreducible k-points): 6 s on 4 vCPUs (Intel Xeon).", "Together these used 21 vCPU-minutes."]}}